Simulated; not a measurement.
{"formula": "Ba2InSbSe5", "space_group": "Cmc2_1", "property": "point defect", "of": {"defect": "Te on Sb's site"}, "method": {"name": "HSE06 supercell at one k-point, with the atoms held where r²SCAN+rVV10 left them after a search in PBEsol, and corrected for its size", "program": "VASP 6.6.1, with our DFT code for the band gap and the permittivities, and pydefect 0.10.1 for the correction"}, "notes": ["Only the nearest neighbours are listed, so longer bonds may be left out.", "The remaining notes are on the crystal's structure and ground state.", "Without spin–orbit coupling, a narrow gap in r²SCAN+rVV10 of a compound of Sb, Te, Hg or Tl can be too wide as well as too narrow."], "caution": "Some of these results are doubtful; see the notes after them.", "values": {"host_band_gap_eV": 1.48, "stable_charges": [1, -1], "transition_levels": [{"charges": "+1/-1", "above_valence_band_eV": 0.88, "below_conduction_band_eV": 0.59}]}, "structure": {"cell": {"a": 4.304, "b": 19.022, "c": 13.157}, "sites": [["Ba", "4a", 0, 0.1134, 0], ["Ba", "4a", 0, 0.1297, 0.3788], ["In", "4a", 0, 0.4393, 0.2418], ["Sb", "4a", 0, 0.218, 0.6658], ["Se", "4a", 0, 0.0439, 0.6306], ["Se", "4a", 0, 0.2836, 0.0252], ["Se", "4a", 0, 0.3104, 0.3213], ["Se", "4a", 0, 0.3545, 0.687], ["Se", "4a", 0, 0.4963, 0.9121]], "relaxed_in": "r²SCAN+rVV10", "starting_structure": "a measured one from the Crystallography Open Database"}, "ground_state": {"method": "r²SCAN+rVV10", "program": "our DFT code", "energy_above_hull_meV_per_atom": 0, "magnetic_order": "none"}, "notes_on_the_results": {"notes": ["By its imaginary polar vibration the perfect crystal would distort at 0 K, and these numbers are for the undistorted form.", "Charges from +1 to −1 were calculated, in a supercell of 54 atoms whose images lie 11.5 Å apart. There, at one mean-value k-point, away from Γ, VASP relaxed eleven defect structures with PBEsol, and then, with r²SCAN+rVV10, the best at each charge that the defect held. A relaxation stops, often at its first step in the second functional, once it is predicted to gain under 4 meV more in the first or 8 meV in the second, and that gain is counted. One that runs out of steps may have up to 50 meV left. The size correction (after Kumagai and Oba) uses a static permittivity taken as 15 to over 200 by axis. In our DFT code's perturbation theory with r²SCAN a polar vibration is imaginary, at 38i cm⁻¹, so the crystal has no static permittivity of its own, and that vibration is taken as real and very soft.", "VASP then ran HSE06 on three of the defect's structures and on the perfect cell, with the atoms held. Those are the states that were stable in r²SCAN or might become so, and the hybrid hasn't tested any other charge. The valence-band top is the perfect cell's highest level, moved by r²SCAN's step from its k-point to the true top, and the gap of 1.5 eV is HSE06's by our DFT code. These values leave out spin–orbit coupling, which narrows the ground state's gap by 0.03 eV.", "As the Fermi level rises through the gap, the defect's charge goes from +1 to −1. (+1/−1) lies 0.88 eV above the valence-band top and 0.59 eV below the conduction-band bottom. It takes more than one electron at once (negative U), and there the charge 0 lies 0.16 eV higher.", "Counting from the valence-band top, the study from r²SCAN+rVV10's energies, in the same gap, has (+1/−1) at 0.87 eV.", "At a charge of +1, it has 5 Se at 2.58 to 2.91 Å, where Sb had 5 Se at 2.61 to 3.02 Å. At a charge of −1, it has 3 Se at 2.62 to 2.78 Å, where Sb had 5 Se at 2.61 to 3.02 Å (of which 2 Se are now 3.70 Å away), and lies 0.7 Å off the site."], "on_the_method": {"known_error": "Twenty donors' levels were 0.13 eV from measured ones on average, but the eight deeper than 0.1 eV were 0.3 off and the worst 1.2."}}, "run_times": {"this_property": ["Our DFT code, r²SCAN single point, 2 runs (18 atoms): 50 s (20 k-points) and 2.4 min (80 k-points) on 4 vCPUs (Intel Xeon).", "Our DFT code, r²SCAN single point with band energies, 2 runs (18 atoms, 20 k-points): 12 s (bands at 21 k-points) and 18 s (bands at 49 k-points) on 16 vCPUs (AMD EPYC).", "Our DFT code, r²SCAN single point with band energies (18 atoms, 20 k-points, bands at 17 k-points): 2.0 min on 4 vCPUs (Intel Xeon).", "Our DFT code, HSE06 single point with band energies (18 atoms, 40 k-points, bands at 2 k-points): 6.8 min on 32 vCPUs (AMD EPYC).", "Our DFT code, r²SCAN single point with band energies (18 atoms, 60 k-points, bands at 4 k-points): 43 s on 4 vCPUs (AMD EPYC).", "Our DFT code, r²SCAN DFPT Γ-point phonons, permittivity and Born charges with their ground state (18 atoms, 40 k-points, further k-points of its own for the field's response): 3.2 min on 16 vCPUs (AMD EPYC).", "Our DFT code, r²SCAN DFPT Γ-point phonons with their ground state (18 atoms, 120 k-points): 3.2 min on 16 vCPUs (AMD EPYC).", "pydefect, finite-size charge corrections, 13 runs: 2 to 4 s each on 4 vCPUs, summing to 40 s.", "Its runs, timed or not, include those on the perfect crystal, and the semilocal search for the defect's structures."]}}